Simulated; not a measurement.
{"formula": "BaWO4", "space_group": "I4_1/a", "property": "relaxed structure and ground state", "method": {"name": "r²SCAN", "program": "dft", "spin_orbit_shift_from": {"band gap": "r²SCAN+SOC", "formation energy": "r²SCAN+SOC"}, "in_general": "The crystal is relaxed with density functional theory in a plane-wave PAW code, using r²SCAN, a meta-GGA functional, with spin. DFT starts from a learned potential's guess (PET-MAD or PET-OMat) where that lies near the starting structure, and from the starting structure too where the guess goes far. A few collinear magnetic orders are tried wherever a moment survives, and the relaxation keeps the starting symmetry unless such an order lowers it. All this is at 0 K, for perfectly ordered crystals, without zero-point energy, spin–orbit coupling, a Hubbard U or long-range dispersion forces."}, "values": {"volume_Å3_per_atom": 16.84, "density_g_per_cm3": 6.33, "formation_energy_eV_per_atom": -2.875, "cohesive_energy_eV_per_atom": 6.44, "band_gap_eV": 5.25, "least_direct_gap_eV": 5.29, "formation_energy_with_spin_orbit_eV_per_atom": -2.867, "band_gap_with_spin_orbit_eV": 5.2, "magnetic_order": "none"}, "structure": {"origin_choice": 2, "cell": {"a": 5.644, "c": 12.687}, "sites": [["Ba", "4a", 0, 0.25, 0.125], ["W", "4b", 0, 0.25, 0.625], ["O", "16f", 0.125, 0.0196, 0.7036]], "relaxed_in": "r²SCAN", "starting_structure": "a calculated one from the Materials Project", "before_relaxation": {"space_group": "I4_1/a", "origin_choice": 2, "cell": {"a": 5.667, "c": 12.739}, "sites": [["Ba", "4a", 0, 0.25, 0.125], ["W", "4b", 0, 0.25, 0.625], ["O", "16f", 0.1255, 0.0193, 0.7036]]}}, "notes_on_the_results": {"notes": ["Relaxed BaWO₄: space group I4_1/a, 12 atoms in the primitive cell, 16.84 Å³ per atom, 6.33 g/cm³", "Neighbours: Ba has 8 O (4 at 2.75 and 4 at 2.79 Å) [BaO₈ triangular dodecahedron]. W has 4 O at 1.78 Å [WO₄ tetrahedron]. O has 1 W at 1.78 Å and 2 Ba at 2.75 and 2.79 Å. The shortest Ba–W distance is 3.99 Å.", "Formation energy: −2.875 eV per atom, from bcc Ba (space group Im-3m), bcc W (space group Im-3m) and O₂ molecules.", "Magnetism: no moments survive from a start with parallel spins.", "Band gap (r²SCAN): 5.25 eV, indirect, from Γ to the zone-boundary point k = (0, 0, 1). The least direct gap is 5.29 eV, at Γ. Here k is in the reciprocal axes of the conventional cell.", "Band gap in r²SCAN, with spin–orbit coupling: 5.20 eV, against 5.25 eV without it. With it the least direct gap is 5.24 eV.", "In r²SCAN the coupling raises the formation energy by 0.008 eV per atom, to −2.867."]}, "run_times": {"this_calculation": ["r²SCAN single point, 2 runs (12 atoms): 15 s (4×4×4 k-mesh, spin-polarised) and 16 s (200 k-points) on 16 vCPUs (Intel Xeon).", "r²SCAN single point (12 atoms, 32 k-points): 10 s on 4 vCPUs (Intel Xeon).", "r²SCAN relaxation (12 atoms, 4×4×4 k-mesh, 4 steps): 15 s on 4 vCPUs (Intel Xeon 6975P-C).", "r²SCAN single point with band energies, 2 runs (12 atoms, 4×4×4 k-mesh): 4 s (bands at 6 k-points) and 9 s (bands at 44 k-points) on 4 vCPUs (AMD EPYC).", "r²SCAN+SOC single point with band energies (12 atoms, 32 k-points, bands at 8 k-points): 17 s on 16 vCPUs (Intel Xeon).", "Together these used 15 vCPU-minutes."]}}